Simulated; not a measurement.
{"formula": "AlS", "space_group": "Pnnm", "property": "effective masses", "method": {"name": "r²SCAN without spin–orbit coupling or phonons, as the bare bands' conductivity masses, averaged over each edge's carriers at 300 K", "program": "The DFT code and BoltzTraP2 26.3.1", "known_error": "In our tests against HSE06 with spin–orbit coupling, r²SCAN's mean masses were 8% off for the electrons of 12 semiconductors and 13% off for the holes of nine, which were mostly too light."}, "notes": ["A carrier's mass is the harmonic mean over directions.", "The distance to the next band is the least at one k-point, among the states within 0.1 eV of the edge.", "Coordinates of k are in the reciprocal axes of the conventional cell.", "The remaining notes are on the crystal's structure and ground state.", "The gap in r²SCAN is typically 20 to 30% too narrow, by our tests."], "caution": "The crystal's structure or ground state is in some doubt; see the notes after the results.", "structure": {"cell": {"a": 5.538, "b": 9.232, "c": 3.627}, "sites": [["Al", "4g", 0.0867, 0.1302, 0], ["S", "4g", 0.1685, 0.6708, 0]], "relaxed_in": "r²SCAN", "starting_structure": "a calculated one from the Alexandria database"}, "values": {"electron_mass_mₑ": 1.4, "electron_masses_by_direction_mₑ": {"along c": 0.7, "along a": 1.8, "along b": 4.0}, "electron_density_of_states_mass_mₑ": 4.7, "effective_density_of_conduction_states_at_300_K_per_cm3": 2.5e+20, "conduction_bottom_at": "near k = (0.11, 0.33, 0.5)", "distance_to_the_next_conduction_band_eV": 0.0, "hole_mass_mₑ": 0.98, "hole_masses_by_direction_mₑ": {"along a": 0.48, "along b": 1.3, "along c": 4.1}, "hole_density_of_states_mass_mₑ": 1.5, "effective_density_of_valence_states_at_300_K_per_cm3": 4.6e+19, "valence_top_at": "Γ", "distance_to_the_next_valence_band_eV": 0.93}, "ground_state": {"method": "r²SCAN", "program": "dft", "energy_above_hull_meV_per_atom": 63, "magnetic_order": "none"}, "notes_on_the_results": {"notes": ["The remaining notes are on the crystal's structure and ground state.", "Another structure of this formula, one built by analogy with a form of GaS, in space group P6_3/mmc, lies 45 meV per atom below the crystal."]}, "run_times": {"this_property": ["r²SCAN single point with band energies, 2 runs (8 atoms, 48 k-points): 6 s (bands at 1 k-point) and 8 s (bands at 64 k-points) on 4 vCPUs (Intel Xeon).", "r²SCAN single point with band energies, 5 runs (8 atoms, 48 k-points): from 4 s (bands at 255 k-points) to 11 s (bands at 251 k-points) on 16 vCPUs (Intel Xeon), summing to 35 s.", "BoltzTraP2, band interpolation and Boltzmann transport (8 atoms, 4 bands, 776 irreducible k-points): 25 s on 4 vCPUs (Intel Xeon).", "Together these used 12 vCPU-minutes."]}}